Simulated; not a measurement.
{"material": "amorphous Zn₄₁In₃₈Sn₂₁ oxide", "family": "amorphous oxide semiconductors", "design": {"base": "Zn", "second": "Sn", "second_percent": 21, "third": "In", "third_percent": 38, "fourth": null, "fourth_percent": 0}, "nominal_atomic_percent": {"In": 15.83, "O": 58.33, "Sn": 8.75, "Zn": 17.08}, "method": "One cell of this glass, which learned potentials quenched from the melt and DFT then relaxed. One cell's values scatter about the glass's. Springs kept the hot anions from pairing. So fast a quench leaves more disorder than a real glass has, and the composition may really crystallise or unmix. VASP then calculated the cells in r²SCAN+rVV10 at one k-point, without spin. A cell counts as relaxed if no force is over 0.15 eV/Å. A learned potential proposes how the ions follow a strain or a field, and directions in which it slides are pinned. That can leave one cell's modulus a fifth too high. The moduli are Voigt's averages, an upper bound. Neighbours are counted within 1.32 times the cation's usual distance to its three nearest anions, and their means are over the cations. The mean bond length averages each kind of bond's median. The formation energy is from the elements' crystals and molecules, whose runs had their own cutoff and k-meshes, with no correction. The electrons' responses are plain r²SCAN's. The spectrum is of independent electrons on a finer mesh, with the empty bands raised by HSE06's shift. Tauc's line is fitted where α is 30,000 to 200,000 per cm, and no gap is given where it ends well below the cells' lowest transitions. The index is at 633 nm, from ε∞ in a finite field, with that spectrum's dispersion.", "check_against_measurements": {"summary": "Against measurements on dense films and bulk glasses of oxides and oxynitrides, this method's mean error, and its root-mean-square error in a change, were: density 1% low and 5% (45 cases); Young's modulus 18% low and 21% (29 cases); index 1% high and 3% (34 cases); dielectric constant κ 3% low and 37% (76 cases); Tauc gap 13% low and 23% (31 cases, and 1 with no value). Over amorphous materials of all sorts, they were 1% high and 2% for 50 bond lengths, and 1% high and 13% for 53 coordination numbers. No formation energy or thermal conductivity was compared.", "properties": {"density": {"bar": "met", "least_change_taken_as_resolved": "12%"}, "Young's modulus": {"bar": "missed, with an error in a change of 21% (23% among films), against a bar of 11% and 64% for predicting no change", "least_change_taken_as_resolved": "26%"}, "refractive index": {"bar": "missed, with an error in a change of 4.1% among films, against a bar of 3.5% and 19% for predicting no change", "least_change_taken_as_resolved": "7%"}, "dielectric constant κ": {"bar": "missed, with an error in a change of 37% (45% among films), against a bar of 15% and 90% for predicting no change", "least_change_taken_as_resolved": "57%"}, "mean bond length": {"bar": "missed, with an error in a change of 2.7% among films, against a bar of 2% and 22% for predicting no change", "least_change_taken_as_resolved": "4%"}, "mean coordination number": {"bar": "missed, with an error in a change of 13% (15% among films), against a bar of 10% and 69% for predicting no change", "least_change_taken_as_resolved": "17%"}}}, "atoms_in_the_cell": {"In": 16, "O": 59, "Sn": 9, "Zn": 17}, "density_g_per_cm3": 6.449, "youngs_modulus_gpa": 103.509, "mean_coordination": 5.048, "mean_bond_length_angstrom": 2.077, "formation_energy_ev_per_atom": -1.674, "bulk_modulus_gpa": 117.482, "shear_modulus_gpa": 38.247, "failures": [], "structure_from_the_learned_potential": {"cubic_cell_side_angstrom": 10.905, "positions_angstrom": {"In": [[3.682, 4.612, 5.33], [9.052, 2.754, 1.04], [3.485, 10.297, 0.206], [0.726, 0.056, 1.795], [4.747, 5.414, 1.89], [7.68, 5.686, 0.471], [9.555, 8.427, 8.889], [7.096, 9.553, 5.835], [8.46, 10.838, 10.729], [3.808, 3.699, 8.409], [9.433, 0.698, 6.976], [6.666, 3.136, 3.347], [3.221, 2.474, 2.554], [5.599, 2.594, 0.158], [10.416, 7.914, 1.324], [1.698, 4.632, 0.507]], "O": [[8.689, 2.261, 3.28], [10.294, 3.762, 7.941], [7.476, 1.732, 0.202], [5.27, 3.984, 6.666], [2.135, 5.068, 6.736], [3.56, 9.643, 6.946], [1.379, 9.977, 5.402], [5.488, 7.17, 2.899], [2.876, 6.321, 1.729], [10.482, 9.761, 7.623], [5.81, 6.759, 0.368], [0.602, 1.417, 3.439], [6.051, 1.561, 4.65], [10.767, 6.867, 3.202], [6.56, 4.224, 1.49], [9.331, 0.917, 9.056], [7.085, 9.266, 10.813], [1.896, 8.015, 8.136], [6.31, 0.084, 7.364], [5.452, 4.097, 9.559], [4.704, 6.518, 5.644], [0.56, 1.283, 6.691], [1.519, 4.032, 2.746], [1.845, 9.215, 1.189], [3.654, 3.702, 0.873], [5.292, 9.56, 4.77], [4.572, 1.008, 10.13], [9.994, 9.246, 10.705], [8.726, 10.689, 5.264], [2.337, 1.088, 0.918], [4.548, 9.238, 9.534], [1.941, 2.947, 8.578], [10.45, 9.528, 2.93], [5.334, 1.751, 2.141], [10.507, 3.918, 5.28], [10.608, 6.603, 8.425], [5.347, 6.902, 8.389], [0.373, 2.94, 0.055], [4.577, 4.068, 3.556], [9.708, 0.713, 1.344], [0.407, 6.341, 0.259], [4.632, 9.512, 1.84], [7.754, 7.753, 4.834], [8.013, 2.436, 6.709], [7.836, 8.538, 7.632], [9.674, 4.455, 2.177], [8.298, 7.221, 1.805], [8.699, 4.165, 10.286], [4.28, 1.776, 7.426], [7.56, 4.901, 4.302], [2.337, 0.017, 9.036], [2.41, 2.859, 5.329], [3.323, 0.653, 3.606], [8.062, 5.507, 7.055], [8.226, 6.787, 9.661], [7.1, 10.168, 2.71], [10.641, 7.427, 5.865], [2.818, 5.506, 9.69], [2.334, 7.717, 4.125]], "Sn": [[1.016, 3.276, 6.754], [1.514, 10.011, 7.438], [9.186, 5.251, 8.713], [10.643, 3.193, 3.443], [0.434, 8.521, 4.401], [5.255, 0.076, 3.335], [4.485, 0.007, 8.358], [6.091, 1.998, 6.58], [6.511, 8.456, 1.686]], "Zn": [[6.07, 5.725, 7.087], [1.05, 6.597, 6.954], [8.594, 4.026, 5.795], [1.864, 1.727, 10.056], [1.405, 6.905, 9.661], [8.922, 6.011, 3.322], [1.576, 5.963, 3.132], [1.867, 0.956, 4.912], [8.783, 7.243, 6.327], [8.812, 0.203, 3.314], [6.579, 8.16, 9.278], [6.321, 6.539, 4.496], [3.154, 8.185, 2.286], [3.817, 7.993, 8.146], [3.873, 8.364, 5.251], [4.689, 5.902, 9.961], [10.218, 2.518, 9.411]]}}, "structure_relaxed_by_dft": {"cubic_cell_side_angstrom": 10.85, "positions_angstrom": {"In": [[3.671, 4.592, 5.296], [8.999, 2.754, 1.042], [3.446, 10.227, 0.192], [0.72, 0.068, 1.788], [4.72, 5.387, 1.871], [7.681, 5.656, 0.496], [9.498, 8.377, 8.845], [7.087, 9.48, 5.772], [8.405, 10.786, 10.679], [3.768, 3.715, 8.362], [9.367, 0.686, 6.947], [6.628, 3.118, 3.33], [3.18, 2.456, 2.552], [5.557, 2.586, 0.149], [10.383, 7.892, 1.311], [1.69, 4.623, 0.5]], "O": [[8.652, 2.255, 3.28], [10.244, 3.728, 7.893], [7.426, 1.724, 0.214], [5.251, 3.957, 6.614], [2.17, 5.024, 6.744], [3.536, 9.619, 6.9], [1.374, 9.912, 5.372], [5.44, 7.137, 2.894], [2.859, 6.297, 1.686], [10.4, 9.693, 7.558], [5.796, 6.731, 0.375], [0.629, 1.449, 3.407], [6.02, 1.54, 4.633], [10.717, 6.848, 3.171], [6.528, 4.202, 1.478], [9.272, 0.907, 9.013], [7.041, 9.228, 10.745], [1.876, 7.996, 8.089], [6.295, 0.071, 7.325], [5.442, 4.082, 9.487], [4.666, 6.495, 5.631], [0.572, 1.249, 6.67], [1.515, 4.036, 2.734], [1.798, 9.148, 1.19], [3.63, 3.677, 0.849], [5.285, 9.495, 4.745], [4.568, 0.98, 10.083], [9.955, 9.217, 10.644], [8.712, 10.616, 5.22], [2.341, 1.078, 0.936], [4.519, 9.165, 9.486], [1.916, 2.926, 8.553], [10.372, 9.512, 2.924], [5.298, 1.742, 2.13], [10.468, 3.91, 5.263], [10.564, 6.563, 8.368], [5.321, 6.862, 8.331], [0.36, 2.935, 0.096], [4.54, 4.045, 3.524], [9.665, 0.724, 1.327], [0.376, 6.301, 0.238], [4.602, 9.465, 1.821], [7.795, 7.661, 4.731], [7.976, 2.411, 6.692], [7.779, 8.471, 7.557], [9.581, 4.484, 2.176], [8.259, 7.224, 1.793], [8.652, 4.121, 10.224], [4.24, 1.768, 7.398], [7.483, 4.865, 4.299], [2.302, 0.008, 9.025], [2.405, 2.844, 5.292], [3.301, 0.617, 3.587], [8.027, 5.46, 7.019], [8.186, 6.752, 9.615], [7.073, 10.113, 2.693], [10.603, 7.35, 5.827], [2.807, 5.49, 9.622], [2.321, 7.664, 4.114]], "Sn": [[1.016, 3.249, 6.724], [1.485, 9.989, 7.406], [9.149, 5.217, 8.671], [10.584, 3.215, 3.417], [0.412, 8.481, 4.379], [5.231, 0.071, 3.311], [4.471, 10.847, 8.315], [6.053, 1.984, 6.557], [6.473, 8.413, 1.667]], "Zn": [[6.063, 5.677, 7.063], [1.079, 6.554, 6.918], [8.548, 3.99, 5.753], [1.854, 1.723, 10.032], [1.397, 6.895, 9.612], [8.837, 6.082, 3.38], [1.589, 5.951, 3.134], [1.86, 0.935, 4.892], [8.758, 7.174, 6.295], [8.793, 0.189, 3.276], [6.532, 8.123, 9.226], [6.271, 6.506, 4.491], [3.145, 8.143, 2.281], [3.793, 7.938, 8.082], [3.845, 8.328, 5.237], [4.675, 5.891, 9.914], [10.166, 2.501, 9.381]]}}, "run_times": ["melt and quench on the learned potential PET-MAD-S 1.6 (with VASP's single points, to correct its pressure), 6 runs (98 to 103 atoms): 4,034 to 6,173 s each on 16 vCPUs (AMD EPYC, Intel Xeon).", "r²SCAN+rVV10 relaxation in VASP, 6 runs (98 to 103 atoms): 968 to 5,150 s each on 16 vCPUs (AMD EPYC, Intel Xeon).", "r²SCAN response to a field in VASP, 4 runs (101 to 103 atoms): 2,238 to 3,939 s each on 16 vCPUs (AMD EPYC, Intel Xeon).", "r²SCAN+rVV10 force constants in VASP, 4 runs (101 to 103 atoms): 1,526 to 2,021 s each on 16 vCPUs (AMD EPYC, Intel Xeon).", "r²SCAN+rVV10 elastic constants in VASP, 6 runs (98 to 103 atoms): 2,585 to 3,853 s each on 16 vCPUs (AMD EPYC, Intel Xeon).", "HSE06 levels in VASP, 4 runs (101 to 103 atoms): 226 to 343 s each on 16 vCPUs (AMD EPYC, Intel Xeon).", "r²SCAN optical spectrum in VASP, 4 runs (101 to 103 atoms): 1,156 to 3,044 s each on 16 vCPUs (AMD EPYC, Intel Xeon)."]}